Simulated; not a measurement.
{"formula": "Sr3CuSb2O9", "space_group": "C2/m", "property": "effective masses", "method": {"name": "r²SCAN without spin–orbit coupling or phonons, as the bare bands' conductivity masses, averaged over each edge's carriers at 300 K", "program": "The DFT code and BoltzTraP2 26.3.1", "known_error": "We have no test on magnets, whose masses depend strongly on the functional."}, "notes": ["A carrier's mass is the harmonic mean over directions.", "The distance to the next band is the least at one k-point, among the states within 0.1 eV of the edge.", "The moments are held in their order, which a real crystal may have lost at 300 K. Another order, even of nearly the same energy, can halve or double a heavy mass.", "Values are capped at 50 mₑ. A heavier mass is only rough, and the interpolation's noise can make it far too light.", "The remaining notes are on the crystal's structure and ground state.", "r²SCAN can choose the wrong magnetic order, or give one to a crystal that really has none."], "caution": "Some of these results are doubtful; see the notes after them.", "values": {"electron_mass_mₑ": 1.1, "electron_masses_by_direction_mₑ": {"along a": 0.84, "along b": 0.84, "normal to the ab plane": 2.2}, "electron_density_of_states_mass_mₑ": 1.5, "effective_density_of_conduction_states_at_300_K_per_cm3": 4.5e+19, "distance_to_the_next_conduction_band_of_its_spin_eV": 0.17, "hole_mass_mₑ": 2.2, "hole_masses_by_direction_mₑ": {"along b": 0.77, "at 16° from [10−1]": 18, "at 3° from [101]": "over 50"}, "hole_density_of_states_mass_mₑ": 5.0, "effective_density_of_valence_states_at_300_K_per_cm3": 2.8e+20, "distance_to_the_next_valence_band_of_its_spin_eV": 0.52}, "structure": {"cell": {"a": 9.704, "b": 5.685, "c": 6.963, "beta": 92.55}, "sites": [["Sr", "2a", 0, 0, 0], ["Sr", "4i", 0.3362, 0, 0.346], ["Cu", "2c", 0, 0, 0.5], ["Sb", "4i", 0.326, 0, 0.8265], ["O", "2b", 0, 0.5, 0], ["O", "4e", 0.25, 0.25, 0], ["O", "4i", 0.1457, 0, 0.694], ["O", "8j", 0.1026, 0.2562, 0.3337]], "relaxed_in": "r²SCAN", "starting_structure": "a calculated one from the Alexandria database"}, "ground_state": {"method": "r²SCAN", "program": "dft", "energy_above_hull_meV_per_atom": 53, "magnetic_order": "antiferromagnetic"}, "notes_on_the_results": {"notes": ["Holes: 0.77 mₑ along b, 18.2 at 16° from [10−1] and 330 at 3° from [101], with a harmonic mean of 2.22. Their density-of-states mass, with all bands and valleys, is 4.99 mₑ. At the edge's own wavevector, the next band of its spin lies 0.55 eV lower. Among the states within 0.1 eV of the edge, that vertical distance falls to about 0.52 eV.", "The gap of these bands, 0.53 eV, is well under HSE06's, 2.11, but HSE06 can overstate the gaps of such compounds, so either may be the nearer.", "The magnetic cell is twice as large as the crystal's primitive cell. That folds the bands, so the next band can be the same one, brought from another wavevector.", "The remaining notes are on the crystal's structure and ground state.", "The crystal's relaxation began in space group P-3m1 with 15 atoms in the primitive cell, and didn't keep that symmetry.", "Against the structure on which the magnetic orders were first compared, the lowest one's relaxation strains the crystal by up to 2.5% and shifts atoms by up to 0.26 Å.", "Without a U, the gap in r²SCAN of a compound with moments on an open d shell can be several times too narrow."]}, "run_times": {"this_property": ["r²SCAN single point with band energies, 6 runs (30 atoms, 400 k-points, spin-polarised): from 99 s (bands at 46 k-points) to 2.8 min (bands at 320 k-points) on 16 vCPUs (AMD EPYC), summing to 14 min.", "BoltzTraP2, band interpolation and Boltzmann transport (30 atoms, 6 bands, 497 irreducible k-points): 19 s on 4 vCPUs (Intel Xeon).", "Together these used 3.7 vCPU-hours."]}}